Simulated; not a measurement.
{"formula": "Ti10RhSb5", "space_group": "I422", "property": "plasma frequency and Fermi velocity", "method": {"name": "r²SCAN", "program": "The DFT code and BoltzTraP2 26.3.1", "known_error": "In our tests on 28 metals, its plasma frequencies missed the measured ones by 13% in the median and were mostly too high, most of all in the magnets Fe and FeSn, at 1.7 and 2.6 times the measured."}, "notes": ["BoltzTraP2 interpolated the bands from 210 irreducible k-points. The sums over the Fermi surface are at 300 K, without spin–orbit coupling. The plasma frequency is Drude's, unscreened. All electrons are taken to have one mean free path λ, which isn't calculated. Correlations that make electrons heavier are left out."], "values": {"plasma_frequency_eV": 1.94, "rms_fermi_velocity_1e5_m_per_s": 1.93, "resistivity_times_mean_free_path_1e-16_ohm_m2": 28.1, "lowest_plasma_frequency_eV": 1.29, "highest_plasma_frequency_eV": 2.82, "resistivity_times_mean_free_path_along_best_axis_1e-16_ohm_m2": 14.6, "resistivity_times_mean_free_path_along_worst_axis_1e-16_ohm_m2": 52.0}, "structure": {"cell": {"a": 10.472, "c": 5.268}, "sites": [["Ti", "4c", 0, 0.5, 0], ["Ti", "16k", 0.0763, 0.2214, 0.7554], ["Rh", "2a", 0, 0, 0], ["Sb", "2b", 0, 0, 0.5], ["Sb", "8j", 0.3368, 0.8368, 0.25]], "relaxed_in": "r²SCAN", "starting_structure": "a calculated one, made by putting other elements into a structure from the Materials Project or the Crystallography Open Database and relaxing it with the learned potential PET-OMat"}, "ground_state": {"method": "r²SCAN", "program": "dft", "energy_above_hull_meV_per_atom": 8, "magnetic_order": "none"}, "notes_on_the_results": {"notes": ["The plasma frequency is 1.29 eV in the ab plane and 2.82 along c, with a root mean square of 1.94. On their own k-mesh, these sums have 0.70 states per eV and atom at the Fermi level.", "The resistivity times λ is 52.0 × 10⁻¹⁶ Ω m² in the ab plane and 14.6 along c, with a harmonic mean of 28.1."]}, "run_times": {"this_property": ["r²SCAN single point with band energies, 5 runs (16 atoms, 160 k-points): from 15 s (bands at 42 k-points) to 65 s (bands at 320 k-points) on 16 vCPUs (AMD EPYC), summing to 3.7 min.", "BoltzTraP2, band interpolation and Boltzmann transport, 3 runs (16 atoms, 11 bands): from 3 s (42 irreducible k-points) to 4 s (210 irreducible k-points) on 4 vCPUs (AMD EPYC), summing to 10 s.", "Together these used 60 vCPU-minutes."]}}